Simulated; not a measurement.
{"formula": "Y3Co2Zn4", "space_group": "C2/m", "property": "orbital make-up of the electronic states", "method": {"name": "r²SCAN, with Löwdin's projections of the states", "program": "our DFT code", "known_error": "In our tests on 61 crystals, our DFT code and VASP agreed within 0.05 eV on a centre and 1 point on a share nine times in ten, but another choice of orbitals often changes a share by 10 to 60% of itself, and typically moves a centre by 0.1 eV, or by 0.3 for an early metal's d and 0.7 for a metal's p."}, "notes": ["Our DFT code projects the states on free atoms' orbitals, made orthogonal by Löwdin's method, and our own script averages over energy, so counts and shares are approximate.", "A shell's centre is the mean energy of the middle 80% of its filled states, over all its element's atoms, and its marks are the means around their 10% and 90% points. Its count includes its share of the bonds, so a formally empty shell has one too.", "In our tests against measurement (in arXiv:1505.05245 and arXiv:2007.11150), r²SCAN put the d states of Zn and Cd 1.6 to 3.2 eV too high.", "Energies are from the Fermi level, and states are counted down to −12 eV, or −17 for Y 4d and Zn 3d. A shell may have gaps between its marks, so its centre is a mean and needn't be a level. Weight in a distant band can pull a mark far out, and the centre too.", "Densities of states are of both spins, and are converged to about 5%, except beside narrow peaks and in dips. Those at the Fermi level are averaged over about 0.1 eV, so beside a steep edge they take in its tail.", "The rest of the states lies in shells that aren't named, such as most elements' outer s, or in no orbital, as between the atoms. Most metals' empty p shells aren't projected on, so their neighbours' counts and shares take in part of that weight.", "The d shell of Y is wide enough to take in part of the neighbours' states, so its weight in the filled states and at the Fermi level can be too high.", "The remaining notes are on the crystal's structure and ground state.", "r²SCAN puts the magnetic metals Cr, Fe and Co too low in energy beside many of their compounds, so one that has been made can seem unstable, most of all where that element is among its competing phases.", "r²SCAN can give a metal moments that are too large, or that the real one lacks, and can choose the wrong order."], "structure": {"cell": {"a": 10.603, "b": 4.167, "c": 8.398, "beta": 110.76}, "sites": [["Y", "2a", 0, 0, 0], ["Y", "4i", 0.3235, 0, 0.3421], ["Co", "4i", 0.3931, 0, 0.7283], ["Zn", "4i", 0.0495, 0, 0.3832], ["Zn", "4i", 0.2838, 0, 0.9454]], "relaxed_in": "r²SCAN", "starting_structure": "a calculated one from the Alexandria database"}, "values": {"filled_shells": {"Y 4d": {"electrons_per_atom": 2.5, "centre_eV": -1.94, "lower_mark_eV": -5.2, "upper_mark_eV": -0.3}, "Co 3d": {"electrons_per_atom": 7.9, "centre_eV": -1.97, "lower_mark_eV": -3.1, "upper_mark_eV": -0.7}, "Zn 3d": {"electrons_per_atom": 9.9, "centre_eV": -7.29, "lower_mark_eV": -7.6, "upper_mark_eV": -7.0}}, "states_at_the_fermi_level_per_eV_per_atom": 0.49, "mean_states_per_eV_per_atom_in_ranges_from_the_fermi_level": {"−1.5 to 0 eV": 0.9, "−0.3 to 0 eV": 0.7, "0 to 0.3 eV": 0.59, "0 to 1.5 eV": 0.7}, "shares_at_the_fermi_level_percent": {"Y 4d": 42, "Co 3d": 24, "Zn 3d": 1, "the rest": 33}, "states_at_the_fermi_level_per_eV_per_atom_of_its_element": {"Y 4d": 0.62, "Co 3d": 0.54, "Zn 3d": 0.009}}, "ground_state": {"method": "r²SCAN", "program": "our DFT code", "energy_above_hull_meV_per_atom": 116, "magnetic_order": "antiferromagnetic"}, "notes_on_the_results": {"notes": ["Within 1.5 eV of the Fermi level the density of states, per eV and atom and averaged over about 0.1 eV, is highest (1.34) at −1.10 eV. It stays above half of that from −1.68 to −0.12 eV, which reaches beyond those 1.5 eV. Within 1.5 eV of the Fermi level it is lowest (0.49) at the Fermi level."]}, "run_times": {"this_property": ["Our DFT code, r²SCAN single point with density of states (9 atoms, 405 k-points, 2,601-point k-mesh for the density of states, spin-polarised): 6.7 min on 16 vCPUs (Intel Xeon)."]}}